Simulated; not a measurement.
{"formula": "Mg3MnN3", "space_group": "P6_3/mmc", "property": "magnetic ordering temperature, exchange couplings and magnons", "method": {"name": "r²SCAN linear response, with a classical Monte Carlo", "program": "The DFT code and UppASD 6.0.2"}, "notes": ["The spins are turned slightly, with all the electrons free to relax, and the energy is mapped on E = −Σ J e·e over pairs of unit vectors, so a positive J favours parallel spins.", "The magnons are from linear spin-wave theory without anisotropy.", "The Curie–Weiss temperature is much rougher than an ordering temperature, and can have the wrong sign where couplings compete.", "A coupling's neighbours are the number of such pairs that an atom of its first site has, on average.", "With the same couplings, quantum spins S would have mean-field and Curie–Weiss temperatures (S + 1)/S times as large as these classical ones.", "The remaining notes are on the crystal's structure and ground state.", "r²SCAN can choose the wrong magnetic order, or give one to a crystal that really has none."], "caution": "The crystal's structure or ground state is in some doubt; see the notes after the results.", "values": {"neel_temperature_K": 70, "mean_field_temperature_K": 110, "curie_weiss_temperature_K": -168, "model_keeps_the_order": true, "magnon_bandwidth_meV": 37, "fastest_magnon_speed_km_per_s": 16, "slowest_magnon_speed_km_per_s": 2.3, "mean_spins_with_what_they_induce_μB": {"Mn": 1.93}, "chief_couplings": [{"pair": "Mn–Mn", "distance_Å": 4.3, "neighbours": 2, "spins": "parallel", "J_meV": -3.12}, {"pair": "Mn–Mn", "distance_Å": 4.51, "neighbours": 6, "spins": "opposed", "J_meV": -5.94}, {"pair": "Mn–Mn", "distance_Å": 8.6, "neighbours": 2, "spins": "parallel", "J_meV": -0.42}]}, "structure": {"cell": {"a": 6.857, "c": 4.302}, "sites": [["Mg", "6h", 0.8284, 0.6568, 0.25], ["Mn", "2c", "1/3", "2/3", 0.25], ["N", "6h", 0.1848, 0.3696, 0.25]], "relaxed_in": "r²SCAN", "starting_structure": "a guess, made by putting other elements into another crystal's structure, and relaxing or resizing it with learned potentials"}, "ground_state": {"method": "r²SCAN", "program": "dft", "energy_above_hull_meV_per_atom": 119, "magnetic_order": "antiferromagnetic"}, "notes_on_the_results": {"notes": ["In this calculation it is an insulator.", "All of one atom's couplings add up to: Mn +28.6 meV. In such a sum each counts as positive where it favours this order. The model fades them out between 7 and 14 Å, and each sum is of the faded ones, though the chief couplings are given whole. In the model, parallel spins lie 36 meV per spin above this order, with the structure held.", "In the model this order is stable against every small turn, so no spiral, canting or other order lies lower.", "The response is on a k-mesh of 175 points, with a smearing of 0.05 eV.", "For Cr, Mn, Fe and Ni, r²SCAN's couplings are usually too strong (judging by Alaei et al., arXiv:2504.15764). Classical spins order too low, which partly hides that in the temperature.", "The remaining notes are on the crystal's structure and ground state.", "The crystal's relaxation began in space group P6_3/m with 14 atoms in the primitive cell, and ended within 0.03 Å of the higher symmetry of space group P6_3/mmc.", "Another structure of this formula, one built by analogy with a form of Ca₃MnN₃, in space group Cmcm, lies 36 meV per atom below the crystal.", "Without a U, the gap in r²SCAN of a compound with moments on an open d shell can be several times too narrow."]}, "run_times": {"this_property": ["r²SCAN single point (14 atoms, 112 k-points, spin-polarised, light settings): 13 s on 4 vCPUs (Intel Xeon).", "r²SCAN single point with exchange couplings (14 atoms, 175 k-points, spin-polarised): 67 s on 16 vCPUs (Intel Xeon).", "UppASD, classical Heisenberg Monte Carlo temperature scan with the model's ground state and spin waves (2 spins and 120 couplings per cell, supercells of some thousands of spins): 2.1 min on 2 vCPUs (AMD EPYC).", "Together these used 23 vCPU-minutes."]}}